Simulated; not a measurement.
{"formula": "Ca2MgMoO6", "space_group": "P2_1/c", "property": "spin–orbit splittings at the band edges", "method": {"name": "r²SCAN with spin–orbit coupling", "program": "dft", "known_error": "In our tests on 11 semiconductors with no atom heavier than tellurium, r²SCAN's split-off energies were typically 5% under the measured ones (in Carrier and Wei, arXiv:cond-mat/0403409), while its gaps are usually too narrow, and its spin splittings have had only one test against measurement (Sakano et al., arXiv:1205.3005)."}, "notes": ["The bands, and so the gap, were made self-consistent with spin–orbit coupling, with no atom moved.", "The crystal has an inversion, which with time reversal keeps every level twofold, so no band's spins are split.", "Coordinates of k are in the reciprocal axes of the conventional cell.", "The remaining notes are on the crystal's structure and ground state.", "The gap in r²SCAN is typically 20 to 30% too narrow, by our tests."], "values": {"r²SCAN_gap_without_the_coupling_eV": 2.94, "r²SCAN_gap_with_the_coupling_eV": 2.93, "valence_top_at": "near k = (0.37, 0, −0.54)", "conduction_bottom_at": "Γ", "valence_spin_splitting_meV": 0, "valence_spin_splitting_coefficient_α_eV_Å": 0, "conduction_spin_splitting_meV": 0, "conduction_spin_splitting_coefficient_α_eV_Å": 0}, "structure": {"cell": {"a": 5.39, "b": 5.551, "c": 9.378, "beta": 124.97}, "sites": [["Ca", "4e", 0.236, 0.0523, 0.7479], ["Mg", "2a", 0, 0, 0], ["Mo", "2d", 0.5, 0, 0.5], ["O", "4e", 0.1698, 0.195, 0.4563], ["O", "4e", 0.2592, 0.716, 0.4511], ["O", "4e", 0.348, 0.0272, 0.2595]], "relaxed_in": "r²SCAN", "starting_structure": "a calculated one from the Alexandria database"}, "ground_state": {"method": "r²SCAN", "program": "dft", "energy_above_hull_meV_per_atom": 0, "magnetic_order": "none"}, "notes_on_the_results": {"notes": ["Without the coupling, neither edge is a threefold level that lies clear of the other bands, so no split-off energy is given."]}, "run_times": {"this_property": ["r²SCAN+SOC single point with band energies (20 atoms, 36 k-points, with a search for the band edges over many further k-points): 11 s on 16 vCPUs (AMD EPYC)."]}}